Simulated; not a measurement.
{"formula": "Ni6BP2", "space_group": "P-62m", "property": "relaxed structure and formation energy", "method": {"name": "r²SCAN", "program": "dft", "known_error": "On compounds other than oxides and halides in our tests, it missed measured formation enthalpies by 0.06 eV per atom and volumes by 1.6% on average. Its competing phases and elements may have used any of our builds. Put on one zero, their energies agreed within 0.13 meV per atom in nine of ten, but about one magnetic run in fifty ended in another state."}, "notes": ["A learned potential took the relaxation's first steps, and DFT finished it. No distortion of lower symmetry was looked for, except any that an order of spins or orbitals brings, so the crystal may be unstable against one.", "The hull is built from a list of measured and predicted phases of these elements, in the same method. Most of those were relaxed by a learned potential and then loosely by DFT, which in a few left the potential's cell as it was.", "In our tests the cohesive energies of 22 transition metals missed by 0.4 eV per atom on average, and a compound carries its elements' errors in proportion.", "The states at the Fermi level are averaged over about 0.1 eV.", "A label such as Ni1 counts that element's sites, in the structure's order.", "Our list of phases has no other structure of this formula, so none was compared."], "structure": {"cell": {"a": 5.755, "c": 3.131}, "sites": [["Ni", "3f", 0.3902, 0, 0], ["Ni", "3g", 0.7495, 0, 0.5], ["B", "1a", 0, 0, 0], ["P", "2d", "1/3", "2/3", 0.5]], "relaxed_in": "r²SCAN", "before_relaxation": {"source": "a guess, made by putting other elements into another crystal's structure, and relaxing or resizing it with learned potentials", "space_group": "P-62m", "cell": {"a": 5.749, "c": 3.133}, "sites": [["Ni", "3f", 0.3915, 0, 0], ["Ni", "3g", 0.7502, 0, 0.5], ["B", "1a", 0, 0, 0], ["P", "2d", "1/3", "2/3", 0.5]]}}, "values": {"formation_energy_eV_per_atom": -0.472, "energy_above_hull_meV_per_atom": 0, "cohesive_energy_eV_per_atom": 5.01, "band_gap_eV": 0.0, "states_at_fermi_level_per_eV_per_atom": 0.22, "unenhanced_sommerfeld_coefficient_mJ_per_K2_per_mol_of_atoms": 0.51, "density_g_per_cm3": 7.86, "volume_Å3_per_atom": 9.98, "magnetic_order": "none", "dimensions_of_bonding": 3, "is_polar": false, "nearest_neighbours_Å": {"Ni–B": 2.13, "Ni–P": 2.2}, "neighbours": {"Ni1": "1 B at 2.25 Å, 4 P at 2.37 Å and 6 Ni (4 at 2.52 and 2 at 2.59 Å)", "Ni2": "2 B at 2.13 Å, 2 P at 2.20 Å and 8 Ni (2 at 2.50, 4 at 2.52 and 2 at 2.59 Å) [NiB₂P₂ tetrahedron, angles 95 to 116°]", "B": "9 Ni (6 at 2.13 and 3 at 2.25 Å) [BNi₉ tricapped trigonal prism]", "P": "9 Ni (3 at 2.20 and 6 at 2.37 Å)"}, "lowest_mixture_of_other_formulas": [{"formula": "Ni2P", "space_group": "Fm-3m", "share_of_atoms": 0.667, "formation_energy_eV_per_atom": -0.524, "structure_is_from": "Alexandria"}, {"formula": "Ni2B", "space_group": "I4/mcm", "share_of_atoms": 0.333, "formation_energy_eV_per_atom": -0.288, "structure_is_from": "the Materials Project"}], "energy_above_that_mixture_meV_per_atom": -27}, "notes_on_the_results": {"notes": ["Through its 4 P, Ni1 shares edges with 8 Ni, and corners with 16 Ni (Ni–P–Ni 67 to 139°). Through its 2 P, Ni2 shares edges with 2 Ni, and corners with 12 Ni (Ni–P–Ni 67 to 139°). That count leaves out B.", "The formation energy is relative to ferromagnetic fcc Ni, α-rhombohedral B and black P (measured enthalpies usually start from red P or else from white P, which lies higher).", "The Ni₂P in the mixture lies 33 meV per atom below a measured form, which is in space group P-62m (COD 1537576).", "The relaxed crystal is itself among the listed phases, one built by analogy with a form of Ni₆BAs₂.", "No lower state came from starting with parallel spins."]}, "run_times": {"relaxation_and_ground_state": ["The learned potential PET-OMat, first guess at the structure, which DFT may not use (9 atoms): 9 s on 4 vCPUs (AMD EPYC).", "r²SCAN single point, 5 runs (9 atoms): from 10 s (396 k-points, light settings) to 19 s (1,296 k-points) on 4 vCPUs (AMD EPYC), summing to 71 s.", "r²SCAN relaxation (9 atoms, 588 k-points, 11 steps): 36 s on 4 vCPUs (AMD EPYC).", "r²SCAN relaxation (9 atoms, 1,296 k-points, 4 steps): 12 s on 16 vCPUs (AMD EPYC).", "r²SCAN single point with band energies (9 atoms, 637 k-points, bands at 223 k-points): 45 s on 4 vCPUs (AMD EPYC).", "Together these used 14 vCPU-minutes."]}}